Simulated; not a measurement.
{"material": "amorphous SiO₂", "defect": "Au in place of Si", "method": "These results are calculated by density functional theory, in the hybrid HSE06 unless a key names another functional. The film is modelled by 6 periodic cells, with no surface, which were chosen from 12 for a low energy, a wide gap and few dangling bonds. First the learned potential PET-MAD-S 1.6 quenched them from the melt at about 80 K/ps, with springs to keep hot anions from pairing. r²SCAN then aged each by keeping whichever of over 100 local disturbances lowered it, and r²SCAN+rVV10 relaxed it to zero stress. Plain r²SCAN then relaxed its atoms once more. Each site is a random Si atom of a cell. The film only relaxes about the defect, and isn't melted or annealed with it, so an impurity that was there during growth may be bonded otherwise. Our plane-wave PAW DFT code relaxed each charge at fixed volume and spin, first in r²SCAN (500 eV) from distorted starts and from the neighbouring charges' structures, and then in HSE06 (450 eV) from the best of those, at the k-point (¼, ¼, ¼), with Γ too for the band edges. Spin–orbit coupling and zero-point motion are left out. Charged cells have Kumagai and Oba's correction, and vertical levels that of Gake et al., both in our own code, with the film's dielectric constants from perturbation theory in r²SCAN, at Γ in one to three of its cells.", "known_error": "In our tests, mostly on vacancies, H and main-group guests in oxides and nitrides, a site's thermodynamic level in HSE06 moved by 0.05 eV in VASP at the same structures (root mean square), by 0.2 in a cell four times as large, and by 0.2 with 60% more starts, which moved a mean of six sites by 0.1. Most hardly moved, and a few by 1 eV or more. Those starts moved HSE06's vertical levels by 0.4 eV, and formation energies in both HSE06 and r²SCAN by 0.2, apart from two sites in Si₃N₄. Where we compared them, HSE06's gaps of such cells lay from about 1.5 eV under measured ones (SiO₂ and AlN) to about 1 over (Nb₂O₅), so whether a level near an edge is in a real film's gap isn't settled.", "check_against_measurements": "In HSE06, eleven vertical levels in amorphous oxides were 0.9 eV from measured absorption, photoemission and detrapping energies (root mean square), which misses our bar of 0.6, though an absorption also has the attraction that these leave out. The error in a change was 1.2 eV, against 2.1 for predicting none. HSE06's thermodynamic levels in two silicate glasses failed against redox potentials in melts: under 80% of pairs were in order, and changes were worse than predicting none. A melt compensates each charge and these cells don't, and the errors follow the defect's charge, by about 1 eV for each unit.", "warnings": ["Some of these results are doubtful; see the notes after them."], "definitions": "A level is the Fermi level at which two relaxed charges are equal in energy, whatever barrier lies between them. A vertical level keeps the atoms of its first charge, and has no attraction between electron and hole. Each method's edges are its own highest filled and lowest empty levels of the same cell with nothing added. They can be tail states, and they and the film's own traps can lie on the miscoordinated atoms that a fast quench leaves. U is the level at which a charge gains an electron less that at which it loses one. It is given only at sites where every carrier is on or beside the defect, and the spin on the Au changes in both steps with no bond between anions made or broken, so its mean needn't be the difference of the mean levels. A carrier counts as spread if under about half of it lies in a sphere of 15 atoms' volume. So small a cell can't hold a shallow, hydrogen-like state. A state with no unpaired electron is spin-restricted. Each method has its own state of each charge, which is the lowest that it found, except that one with a spread carrier has to be 0.7 eV lower to count, and one with a carrier trapped elsewhere 0.5 eV. Charges that weren't tried can be lower, as the film itself can trap further carriers. A bond is any contact within 0.45 Å of the covalent radii's sum that no third atom bridges at over 80°. Formation energies have the Fermi level at the method's own valence edge, and exchange atoms with fcc Au and Si. They leave out what the glass itself gained, where undoing the defect shows a gain. If the Au held all the change, its formal valence would be the charge plus 4. An atom's spin or share is that in its Voronoi cell.", "charges_tried": ["0", "−1", "−2"], "charges_left_out_as_too_large_for_the_cell": ["−3"], "site": "3 of 6", "place_angstrom": [5.73, 7.65, 10.69], "bonds_of_the_Si_that_was_there_in_r2scan": "O at 1.60, O at 1.61, O at 1.61, O at 1.62 Å", "the_host_cells_atoms_by_number_of_bonds_in_r2scan": {"O": {"2": 72}, "Si": {"4": 36}}, "structure_before_relaxing_made_from_the_r2scan_host": {"lattice_angstrom": [[11.573, 0.278, -0.173], [0.278, 11.647, -0.398], [-0.173, -0.398, 12.012]], "positions_angstrom": {"O1": [11.55, 1.8, 0.83], "O2": [6.22, 11.76, 7.34], "O3": [9.06, 4.94, 7.55], "O4": [9.46, 1.67, 4.5], "O5": [2.82, 9.29, 10.07], "O6": [7.83, 0.16, 9.58], "O7": [5.97, 9.45, 3.18], "O8": [5.04, 8.09, 9.3], "O9": [9.36, 8.62, 0.98], "O10": [10.92, 0.62, 6.37], "O11": [7.13, 5.08, 9.16], "O12": [0.29, 8.32, 0.13], "O13": [6.18, 2.17, 6.28], "O14": [11.46, 4.52, 8.47], "O15": [6.84, 6.25, 6.73], "O16": [9.42, 6.23, 2.07], "O17": [9.95, 2.42, 8.13], "O18": [7.97, 3.73, 5.26], "O19": [4.25, 6.67, 6.3], "O20": [4.4, 7.66, 2.12], "O21": [3.64, 11.32, 11.55], "O22": [7.16, 9.54, 8.37], "O23": [1.06, 10.72, 11.32], "O24": [9.03, 8.34, 3.58], "O25": [0.81, 1.28, 8.5], "O26": [10.84, 4.31, 1.14], "O27": [2.21, 3.88, 9.85], "O28": [11.27, 8.5, 5.04], "O29": [9.69, 3.98, 3.41], "O30": [7.28, 8.12, 10.61], "O31": [9.84, 0.25, 11.17], "O32": [7.1, 7.46, 2.0], "O33": [9.38, 9.54, 9.69], "O34": [6.67, 11.41, 4.75], "O35": [1.03, 6.26, 1.43], "O36": [5.77, 2.05, 1.22], "O37": [2.91, 9.65, 0.79], "O38": [0.55, 5.64, 10.83], "O39": [10.62, 11.47, 8.32], "O40": [3.7, 2.53, 2.79], "O41": [3.81, 9.52, 7.5], "O42": [4.88, 0.26, 3.14], "O43": [10.87, 10.9, 0.81], "O44": [11.3, 9.16, 2.58], "O45": [2.97, 0.24, 9.46], "O46": [2.83, 4.79, 7.46], "O47": [3.2, 2.32, 7.94], "O48": [2.83, 7.27, -0.07], "O49": [8.33, 0.5, 6.56], "O50": [5.54, 6.06, 10.92], "O51": [5.14, 8.74, -0.09], "O52": [2.07, 9.24, 5.57], "O53": [10.55, 3.68, 5.95], "O54": [6.18, 2.53, 3.71], "O55": [4.28, 10.4, 4.9], "O56": [2.76, 7.27, 8.41], "O57": [4.34, 1.89, 10.96], "O58": [8.51, 7.28, 8.47], "O59": [1.81, 7.33, 3.75], "O60": [1.57, 6.69, 6.22], "O61": [5.64, 11.17, 9.85], "O62": [9.91, 10.68, 4.3], "O63": [0.06, 3.0, 11.02], "O64": [4.72, 4.18, 9.17], "O65": [2.75, 4.99, 2.92], "O66": [5.87, 7.0, 4.3], "O67": [11.7, 5.56, 3.37], "O68": [1.82, 3.33, 1.11], "O69": [5.49, 4.56, 5.28], "O70": [2.43, 0.01, 6.89], "O71": [6.23, 3.59, 11.29], "O72": [4.28, 4.17, 0.85], "Si73": [10.28, 3.91, 7.55], "Si74": [9.55, 11.15, 9.48], "Si75": [2.54, 10.13, 11.44], "Si76": [1.23, 6.99, 0.02], "Si77": [10.85, 9.31, 1.02], "Si78": [2.36, 0.97, 8.18], "Si79": [3.82, 8.29, 0.74], "Si80": [1.28, 7.89, 5.18], "Si81": [9.57, 0.42, 5.51], "Si82": [10.37, 9.19, 3.91], "Si83": [8.11, 8.6, 9.3], "Si84": [7.85, 5.89, 7.96], "Si85": [3.59, 8.6, 8.82], "Si86": [5.63, 6.13, 5.65], "Si87": [6.75, 11.07, 8.69], "Si88": [8.7, 7.67, 2.13], "Si89": [5.91, 4.7, 10.13], "Si90": [0.65, 4.19, 10.08], "Si91": [2.87, 6.34, 7.09], "Si92": [5.47, 10.8, 3.89], "Si93": [10.89, 1.11, 7.92], "Si94": [5.82, 7.87, 2.92], "Si95": [3.24, 10.19, 6.12], "Si96": [6.72, 0.65, 6.44], "Si97": [4.03, 0.35, 10.66], "Si98": [0.32, 3.05, 0.6], "Si99": [9.45, 3.27, 4.8], "Si100": [10.43, 5.05, 2.49], "Si101": [5.29, 3.13, 0.09], "Si102": [1.47, 5.98, 2.95], "Si103": [3.26, 3.78, 8.63], "Si104": [3.12, 3.77, 1.92], "Si105": [5.14, 1.8, 2.71], "Si106": [6.44, 3.27, 5.12], "Si107": [11.2, 0.36, 0.21], "Au108": [5.73, 7.65, 10.69]}}, "gap_in_hse06_ev": 7.48, "gap_in_r2scan_ev": 6.37, "levels": [{"charges": "0/−1", "above_valence_edge_in_hse06_ev": 2.26, "below_conduction_edge_in_hse06_ev": 5.22, "above_valence_edge_in_r2scan_ev": 1.69}, {"charges": "−1/−2", "above_valence_edge_in_hse06_ev": 5.48, "below_conduction_edge_in_hse06_ev": 2.0, "above_valence_edge_in_r2scan_ev": 4.66}], "vertical_levels": [{"from_charge": "0", "to_charge": "−1", "above_valence_edge_in_hse06_ev": 3.43, "below_conduction_edge_in_hse06_ev": 4.05}, {"from_charge": "−1", "to_charge": "0", "above_valence_edge_in_hse06_ev": 0.97, "below_conduction_edge_in_hse06_ev": 6.51}, {"from_charge": "−1", "to_charge": "−2", "above_valence_edge_in_hse06_ev": 7.46, "below_conduction_edge_in_hse06_ev": 0.02}, {"from_charge": "−2", "to_charge": "−1", "above_valence_edge_in_hse06_ev": 3.41, "below_conduction_edge_in_hse06_ev": 4.07}], "u_by_charge_in_hse06_ev": {"−1": 3.22}, "states_in_hse06": [{"charge": "0", "unpaired_electrons": 1, "carriers": "on or beside the defect", "lowest_of_the_charges_tried_at_fermi_levels": "below 2.26 eV", "formation_energy_in_r2scan_ev": 11.78, "bonds_of_the_added_Au": "O at 1.89, O at 1.91, O at 1.94, O at 2.04 Å", "atoms_with_most_spin": [{"atom": "O50", "spin": 0.38, "from_the_added_atom_angstrom": 1.9, "bonds": "Si at 1.65, Au at 1.91 Å"}, {"atom": "O22", "spin": 0.28, "from_the_added_atom_angstrom": 1.9, "bonds": "Si at 1.69, Au at 1.89 Å"}, {"atom": "Au108", "spin": 0.27}], "other_minima": [{"uncorrected_energy_over_this_in_hse06_ev": 0.07, "unpaired_electrons": 1}], "unpaired_electrons_tried_in_either_method": [1, 3], "starts": {"HSE06": 3, "r²SCAN": 12}, "largest_force_ev_per_angstrom": 0.013, "relaxed_positions_of_atoms_that_moved_over_0.15_angstrom": {"O1": [11.51, 1.74, 0.6], "O2": [6.28, 11.58, 7.32], "O3": [8.93, 4.96, 7.68], "O5": [2.96, 9.49, 9.72], "O6": [7.76, -0.75, 9.43], "O7": [5.81, 9.32, 3.27], "O8": [5.55, 9.59, 8.81], "O9": [9.47, 8.79, 1.12], "O11": [6.82, 5.19, 8.99], "O12": [0.36, 8.34, 0.31], "O13": [6.01, 2.0, 6.21], "O14": [11.3, 4.59, 8.58], "O15": [6.85, 6.2, 6.48], "O18": [7.91, 3.54, 5.41], "O19": [4.29, 6.66, 5.95], "O20": [4.54, 7.64, 1.78], "O21": [3.57, 11.43, 11.33], "O22": [7.47, 8.93, 10.53], "O23": [1.05, 10.63, 11.13], "O25": [0.73, 1.17, 8.66], "O26": [10.84, 4.17, 1.32], "O27": [2.08, 4.14, 9.87], "O28": [11.29, 8.5, 5.22], "O29": [9.53, 4.15, 3.56], "O30": [8.5, 6.75, 10.76], "O31": [9.72, -0.19, 11.18], "O32": [7.22, 7.6, 1.92], "O33": [9.85, 9.09, 9.54], "O34": [6.67, 11.25, 4.73], "O35": [1.18, 6.29, 1.59], "O37": [3.04, 9.62, 0.46], "O38": [0.35, 5.7, 11.0], "O41": [3.64, 9.73, 7.11], "O42": [5.09, 0.18, 2.93], "O43": [11.11, 10.96, 0.96], "O44": [11.4, 9.16, 2.76], "O45": [3.19, 0.51, 9.2], "O46": [2.83, 5.22, 7.59], "O47": [2.76, 2.66, 7.79], "O50": [5.46, 5.84, 11.11], "O51": [5.09, 8.69, -0.6], "O52": [1.9, 9.6, 5.18], "O53": [10.45, 3.72, 6.06], "O55": [4.12, 10.78, 4.64], "O56": [3.93, 7.5, 8.39], "O57": [3.95, 2.18, 11.12], "O58": [8.19, 7.43, 8.29], "O59": [1.84, 7.17, 4.07], "O60": [1.87, 7.43, 6.68], "O61": [5.81, 11.92, 9.92], "O64": [4.56, 4.08, 9.17], "O65": [2.72, 4.86, 3.11], "O66": [5.91, 6.75, 3.98], "O69": [5.46, 4.42, 5.19], "O70": [2.28, 0.31, 6.72], "O71": [6.15, 3.5, 11.19], "O72": [4.31, 4.26, 1.04], "Si73": [10.15, 3.93, 7.66], "Si74": [9.59, 10.72, 9.42], "Si75": [2.6, 10.16, 11.17], "Si77": [10.99, 9.38, 1.2], "Si78": [2.24, 1.16, 8.08], "Si79": [3.91, 8.23, 0.39], "Si80": [1.34, 8.09, 5.31], "Si83": [8.65, 8.02, 9.74], "Si84": [7.69, 5.95, 7.84], "Si85": [4.02, 9.12, 8.55], "Si86": [5.65, 6.02, 5.39], "Si87": [6.45, 10.95, 8.8], "Si89": [5.78, 4.61, 10.05], "Si90": [0.51, 4.31, 10.18], "Si91": [3.23, 6.71, 7.16], "Si94": [5.83, 7.81, 2.75], "Si95": [3.07, 10.51, 5.82], "Si97": [3.99, 0.67, 10.59], "Si102": [1.49, 5.92, 3.12], "Si103": [3.06, 4.01, 8.61], "Si106": [6.39, 3.12, 5.1], "Si107": [11.22, 0.25, 0.1], "Au108": [6.6, 7.37, 11.12]}}, {"charge": "−1", "unpaired_electrons": 0, "carriers": "on or beside the defect", "lowest_of_the_charges_tried_at_fermi_levels": "above 2.26 eV and below 5.48 eV", "formation_energy_in_r2scan_ev": 13.47, "correction_included_in_hse06_ev": 0.24, "bonds_of_the_added_Au": "O at 1.93, O at 1.94, O at 2.01, O at 2.05 Å", "unpaired_electrons_tried_in_either_method": [0, 2], "starts": {"HSE06": 1, "r²SCAN": 20}, "largest_force_ev_per_angstrom": 0.018, "relaxed_positions_of_atoms_that_moved_over_0.15_angstrom": {"O1": [11.41, 1.75, 0.63], "O2": [6.38, 11.24, 7.3], "O3": [8.84, 4.89, 7.65], "O5": [2.77, 9.45, 9.66], "O6": [7.94, -0.44, 9.23], "O7": [5.78, 9.24, 3.27], "O8": [5.35, 9.55, 8.75], "O9": [9.42, 8.79, 1.09], "O11": [6.8, 5.29, 9.01], "O13": [6.04, 1.85, 6.28], "O14": [11.25, 4.62, 8.54], "O15": [6.78, 6.12, 6.43], "O18": [7.87, 3.46, 5.39], "O19": [4.22, 6.53, 5.93], "O20": [4.52, 7.64, 1.69], "O21": [3.66, 11.31, 11.27], "O22": [7.38, 9.28, 9.9], "O23": [1.08, 10.72, 11.16], "O26": [10.8, 4.18, 1.3], "O27": [2.0, 3.98, 9.86], "O29": [9.48, 4.17, 3.54], "O30": [8.45, 7.15, 10.61], "O31": [9.74, -0.22, 11.15], "O32": [7.19, 7.55, 1.92], "O33": [9.89, 9.2, 9.24], "O34": [6.68, 11.19, 4.68], "O37": [2.95, 9.56, 0.42], "O38": [0.32, 5.65, 10.95], "O39": [10.81, 11.5, 8.34], "O40": [3.71, 2.38, 2.72], "O41": [3.45, 9.66, 7.05], "O42": [5.06, 0.11, 2.89], "O43": [11.1, 10.92, 0.93], "O45": [3.27, 0.38, 9.15], "O46": [2.73, 5.16, 7.62], "O47": [3.1, 2.64, 7.89], "O48": [2.76, 7.14, -0.26], "O50": [5.77, 5.97, 11.36], "O51": [4.93, 8.74, -0.78], "O52": [1.85, 9.6, 5.1], "O53": [10.42, 3.76, 6.01], "O54": [6.19, 2.34, 3.69], "O55": [4.11, 10.7, 4.61], "O56": [3.79, 7.46, 8.35], "O57": [4.08, 2.04, 11.01], "O58": [8.24, 7.43, 8.05], "O59": [1.84, 7.16, 3.99], "O60": [1.81, 7.35, 6.58], "O61": [5.94, 11.72, 9.92], "O63": [-0.08, 3.05, 11.08], "O64": [4.49, 4.41, 9.41], "O65": [2.7, 4.83, 3.02], "O66": [5.79, 6.64, 3.92], "O69": [5.41, 4.29, 5.22], "O70": [2.38, 0.35, 6.66], "Si73": [10.12, 3.94, 7.61], "Si74": [9.69, 10.84, 9.29], "Si75": [2.58, 10.12, 11.13], "Si77": [10.95, 9.34, 1.14], "Si78": [2.42, 1.18, 8.04], "Si79": [3.87, 8.2, 0.29], "Si80": [1.32, 8.07, 5.23], "Si83": [8.61, 8.23, 9.42], "Si84": [7.64, 5.94, 7.79], "Si85": [3.86, 9.08, 8.51], "Si86": [5.58, 5.91, 5.36], "Si87": [6.62, 10.65, 8.88], "Si89": [5.83, 4.83, 10.23], "Si90": [0.45, 4.25, 10.14], "Si91": [3.15, 6.63, 7.13], "Si92": [5.46, 10.73, 3.75], "Si94": [5.79, 7.74, 2.71], "Si95": [3.02, 10.5, 5.77], "Si96": [6.71, 0.35, 6.45], "Si97": [4.13, 0.51, 10.52], "Si103": [3.11, 4.04, 8.7], "Si105": [5.19, 1.7, 2.6], "Si106": [6.35, 2.98, 5.16], "Si107": [11.2, 0.25, 0.1], "Au108": [6.53, 7.68, 10.85]}}, {"charge": "−2", "unpaired_electrons": 1, "carriers": "on or beside the defect", "lowest_of_the_charges_tried_at_fermi_levels": "above 5.48 eV", "formation_energy_in_r2scan_ev": 18.13, "correction_included_in_hse06_ev": 1.31, "bonds_of_the_added_Au": "O at 1.96, O at 1.99, O at 2.14 Å", "atoms_with_most_spin": [{"atom": "Au108", "spin": 0.56}, {"atom": "O50", "spin": 0.23, "from_the_added_atom_angstrom": 2.1, "bonds": "Si at 1.58, Au at 2.14 Å"}], "unpaired_electrons_tried_in_either_method": [1], "starts": {"HSE06": 1, "r²SCAN": 18}, "largest_force_ev_per_angstrom": 0.039, "relaxed_positions_of_atoms_that_moved_over_0.15_angstrom": {"O1": [11.28, 1.78, 0.69], "O2": [6.41, 11.21, 7.21], "O3": [8.61, 4.44, 7.78], "O4": [9.63, 1.73, 4.46], "O5": [2.68, 9.4, 9.81], "O6": [7.98, -0.34, 9.32], "O7": [5.84, 9.26, 3.28], "O8": [5.16, 9.79, 8.98], "O9": [9.36, 8.82, 1.16], "O11": [6.78, 5.42, 9.17], "O13": [6.08, 1.85, 6.29], "O14": [11.14, 4.61, 8.61], "O15": [6.82, 6.06, 6.54], "O16": [9.52, 6.34, 2.07], "O17": [10.03, 2.28, 8.22], "O18": [7.86, 3.47, 5.33], "O19": [4.26, 6.55, 6.06], "O20": [4.44, 7.6, 1.88], "O21": [3.78, 11.28, 11.25], "O22": [7.35, 9.08, 8.66], "O23": [1.17, 10.87, 11.31], "O26": [10.78, 4.24, 1.31], "O27": [1.97, 3.92, 9.81], "O29": [9.52, 4.2, 3.58], "O30": [8.45, 7.52, 10.59], "O31": [9.84, -0.27, 11.11], "O33": [9.9, 9.2, 9.15], "O34": [6.78, 11.26, 4.61], "O35": [1.14, 6.27, 1.55], "O37": [2.87, 9.62, 0.59], "O38": [0.4, 5.65, 10.96], "O39": [10.89, 11.39, 8.29], "O40": [3.67, 2.36, 2.74], "O41": [3.38, 9.67, 7.15], "O42": [5.03, 0.12, 2.91], "O43": [11.07, 10.92, 0.95], "O44": [11.38, 9.07, 2.68], "O45": [3.34, 0.43, 9.14], "O46": [2.68, 5.21, 7.66], "O47": [3.06, 2.66, 7.79], "O50": [5.25, 6.14, 11.18], "O51": [5.03, 9.01, -0.31], "O52": [1.93, 9.61, 5.07], "O53": [10.39, 3.75, 6.08], "O54": [6.13, 2.36, 3.71], "O55": [4.24, 10.66, 4.72], "O56": [3.75, 7.51, 8.44], "O57": [4.16, 2.0, 11.0], "O58": [8.71, 7.0, 8.05], "O59": [1.88, 7.16, 4.01], "O60": [1.83, 7.39, 6.6], "O61": [6.09, 11.78, 9.84], "O63": [-0.1, 3.05, 11.11], "O64": [4.51, 4.31, 9.3], "O65": [2.68, 4.81, 3.04], "O66": [5.82, 6.67, 4.06], "O68": [1.7, 3.19, 1.19], "O69": [5.4, 4.31, 5.29], "O70": [2.43, 0.35, 6.64], "O71": [6.11, 3.7, 11.27], "Si73": [10.07, 3.81, 7.69], "Si74": [9.72, 10.81, 9.25], "Si75": [2.63, 10.15, 11.26], "Si78": [2.47, 1.18, 8.03], "Si79": [3.87, 8.28, 0.48], "Si80": [1.36, 8.1, 5.24], "Si83": [8.6, 8.2, 9.16], "Si84": [7.7, 5.76, 7.89], "Si85": [3.79, 9.13, 8.64], "Si86": [5.61, 5.91, 5.48], "Si87": [6.68, 10.62, 8.75], "Si89": [5.68, 4.94, 10.25], "Si90": [0.44, 4.25, 10.15], "Si91": [3.15, 6.67, 7.21], "Si93": [11.04, 1.06, 7.92], "Si94": [5.77, 7.72, 2.81], "Si95": [3.08, 10.48, 5.82], "Si96": [6.77, 0.37, 6.41], "Si97": [4.26, 0.46, 10.48], "Si103": [3.09, 4.02, 8.66], "Si104": [3.04, 3.64, 1.96], "Si106": [6.34, 3.0, 5.17], "Au108": [6.57, 7.83, 11.16]}}], "notes_on_the_results": {"warnings": ["HSE06 often shares a hole between two O in silica, as at five of our six sites of Al there, where spin resonance finds it on one."]}}